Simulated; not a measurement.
{"fragment": "Ir(PF3)3", "formula": "IrP3F9", "face": "Ir(111)", "about": "Part of a network of reactions for the thermal atomic layer deposition of Ir on itself. The slab was cut from the crystal at rev-vdW-DF2's lattice (a = 3.859 Å), and is 11.1 Å thick, with its lowest 67% of atoms held. In rev-vdW-DF2's tests of this slab with Cl, CO and an adatom, a finer k-mesh than the energies' moved an energy of adsorption by up to 0.02 eV (1.0%), a wider cell (where the site was the same) by 0.05 eV (2.3%), and more held layers by 0.06 eV (2.9%), where the percentages are of those energies' mean size.", "method": "Plane-wave PAW DFT. rev-vdW-DF2 made the structures and vibrations, from starts that learned potentials proposed, and r²SCAN+rVV10, optB88-vdW and RPBE are single points on those structures. optB88-vdW is close kin to rev-vdW-DF2, so their agreement shows little, and RPBE has no dispersion, so it binds large fragments too weakly. A star marks what is adsorbed. Each fragment is alone in its cell on a clean face, where a film that grows is crowded and rough. Energies are electronic, with no zero-point energy unless they say so. The slab is Ir150, with its lowest 100 atoms held, in a cell of 1.61 nm² by 30 Å, with a dipole correction. Its k-mesh is 2×2 shifted for structures and 3×3 shifted for energies, which are extrapolated from a Gaussian smearing of 0.2 eV. Each energy had a search for lower electronic states. rev-vdW-DF2's also tested for a magnet, and the other methods have spin only where it found one. Free molecules and solids were relaxed in rev-vdW-DF2 too, in cells and meshes of their own, and each method has one cutoff for them and the slab. Atoms count as bonded within 1.22 times the sum of their covalent radii plus 0.1 Å, and hollows of different stacking aren't told apart. Wavenumbers are with the slab held still, so by the reduced mass the stretch of a bond to one of its atoms is too low, by up to about half where that atom is much the lighter.", "search": "The learned potential PET-MAD relaxed 112 starts, which were made by docking it at random sites. It then tried 96 changes to the lowest. Another learned potential relaxed 144 more starts. DFT relaxed 4 of the proposed structures.", "known_errors": ["Against 9 binding energies of H, O and small molecules on Ru, Rh and Ir, derived from measurements, the mean absolute error was 0.33 eV (29% of the mean size) in rev-vdW-DF2, 0.49 (43%) in r²SCAN+rVV10, 0.33 (29%) in optB88-vdW and 0.29 (25%) in RPBE. In rev-vdW-DF2, all of them were too strong. RPBE's error is mostly that of NH₃ and two alkanes, which it binds too weakly or not at all. In rev-vdW-DF2, 7 differences between them of over 0.2 eV (0.61 on average) were 25% off, and 100% had the right sign. So rev-vdW-DF2 missed our pass mark (0.2 eV and 25%, with differences under 50% off and 85% right in sign). Trends between faces are barely tested. No measured case had a halogen, a precursor or a large ligand, or was on Mo or a compound.", "In all 26 whole reactions that were checked against tabulated enthalpies (of metal halides, carbonyls and RuO₄), all four methods put the way from the gaseous precursor to the film too far uphill, by a mean 1.6 to 1.9 eV a molecule (47% to 57% of the mean size). Their spread doesn't show this error, and how it's shared among the steps is unknown.", "A random 75 early fragments were searched again, about three times as hard and from another seed. In rev-vdW-DF2 that found a state over 0.1 eV lower (3% of a mean formation energy) in 6 of them, by at most 0.8 eV. The larger ones among them had had about 50 to 65 starts on PET-MAD, where later ones have 112."], "first_starts_that_became_something_else_on_PET-MAD": {"Ir(PF2)(PF3)2* + F*": 28, "Ir(PF2)2F(PF3)* + F*": 13, "Ir(PF2)2(PF3)* + 2 F*": 12, "Ir(PF3)2* + PF3*": 4, "others": 14}, "formation_energy_eV": {"reaction": "Ir(solid) + 9 HF(g) + 3 PH3(g) → Ir(PF3)3* + 9 H2(g)", "rev-vdW-DF2": -7.99, "r²SCAN+rVV10": -9.23, "optB88-vdW": -8.52, "RPBE": -5.23, "range": "4.00 eV, 52% of their mean size (1.24 eV without RPBE)", "signs": "agree"}, "in_rev-vdW-DF2": {"bonded": "Ir to 3 Ir", "bonds_to_the_slab_Å": {"Ir1–Ir(s)": [2.69, 2.69, 2.69]}, "own_bonds_Å": {"Ir1–P3": 2.22, "F2–P3": 1.57, "P3–F4": 1.57, "P3–F5": 1.57, "Ir1–P7": 2.22, "F6–P7": 1.57, "P7–F8": 1.57, "P7–F9": 1.57, "Ir1–P11": 2.22, "F10–P11": 1.57, "P11–F12": 1.57, "P11–F13": 1.57}, "bader_charge_e": 0.14, "bader_charges_e": {"Ir1": -0.17, "F2": -0.8, "P3": 2.49, "F4": -0.8, "F5": -0.79, "F6": -0.8, "P7": 2.49, "F8": -0.8, "F9": -0.79, "F10": -0.8, "P11": 2.49, "F12": -0.79, "F13": -0.8}, "work_function_eV": {"clean": 5.75, "with_it": 5.5}, "d_band_centre_of_the_bonded_atoms_when_clean_eV": -2.13, "largest_move_of_a_slab_atom_Å": 0.06, "wavenumbers_cm-1": "15 30 30 36 39 40 67 67 74 74 78 123 185 192 192 206 206 215 243 243 260 339 339 351 360 370 370 485 485 508 805 805 827 827 840 850 855 855 870", "poses_and_their_eV_above_it_on_the_structures_mesh": [["Ir to 3 Ir", 0.0], ["Ir to 3 Ir; P to 1 Ir", 0.25]], "structure_Å": "Ir1 0.00 0.00 2.23; F2 -2.97 -1.20 3.14; P3 -1.42 -1.26 3.38; F4 -1.23 -2.81 3.39; F5 -1.45 -1.04 4.94; F6 3.05 0.35 3.39; P7 1.80 -0.60 3.39; F8 2.53 -1.97 3.15; F9 1.62 -0.73 4.95; F10 0.43 3.18 3.14; P11 -0.38 1.86 3.38; F12 -0.17 1.78 4.94; F13 -1.83 2.46 3.39; Ir(s) 0.00 -1.58 0.06; Ir(s) -1.38 0.79 0.06; Ir(s) 1.37 0.80 0.06"}, "doubts": ["Some of these results are doubtful; see the notes after them."], "notes_on_the_results": {"doubts": ["In DFT 1 of its 4 starts didn't stay whole, and the lowest of those became Ir(PF3)2* + PF3*, so this minimum may be a high and short-lived one, whose energy is no guide to how strongly the face binds it."]}, "run_times": ["a search for a fragment's poses with the learned potential PET-MAD (163 atoms): 2,163 s on 16 vCPUs (AMD EPYC).", "relaxations with a learned potential, and not DFT (163 atoms): 49 s on one shared H100.", "rev-vdW-DF2 relaxation of a slab, 5 runs (150 to 163 atoms): 177 to 880 s each on 16 vCPUs (AMD EPYC).", "a run of the DFT code that needed more memory, 2 runs (150 to 163 atoms): 260 to 338 s each on 16 vCPUs (AMD EPYC).", "rev-vdW-DF2 single point on a slab, with a search for lower electronic states, 2 runs (150 to 163 atoms): 652 to 962 s each on 32 vCPUs (AMD EPYC).", "r²SCAN+rVV10 single point on a slab, with a search for lower electronic states, 2 runs (150 to 163 atoms): 475 to 1,382 s each on 16 vCPUs (AMD EPYC).", "optB88-vdW single point on a slab, with a search for lower electronic states, 2 runs (150 to 163 atoms): 189 to 362 s each on 16 vCPUs (AMD EPYC).", "RPBE single point on a slab, with a search for lower electronic states, 2 runs (150 to 163 atoms): 123 to 241 s each on 16 vCPUs (AMD EPYC).", "rev-vdW-DF2 single point on a slab, with a search for lower electronic states (150 atoms): 111 s on 16 vCPUs (AMD EPYC).", "rev-vdW-DF2 force constants of an adsorbate by finite differences in the DFT code, 3 runs (163 atoms): 1,409 to 1,783 s each on 16 vCPUs (AMD EPYC, Intel Xeon)."]}